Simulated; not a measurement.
{"formula": "Ba6Au2Zn", "space_group": "Fmmm", "property": "Mössbauer parameters", "of": {"nucleus": "197Au"}, "method": {"name": "r²SCAN+rVV10", "program": "dft", "known_error": "Those of linear gold(I) were 11 to 38% too small, and those of square-planar gold(III) up to 1.9 mm/s off, most of all where the measured one is near zero."}, "notes": ["Spin–orbit coupling is left out, which can move the gradients at and beside Au. In our tests it moved some heavy elements' by next to nothing, and Bi's in Bi₂Se₃ by over half.", "The line was fitted to shifts from −1.47 to +2.45 mm/s, so one outside that range may be further off."], "values": {"sites": {"Au": {"isomer_shift_mm_per_s": null, "quadrupole_splitting_mm_per_s": 0.56, "Vzz_1e21_V_per_m2": 5.29, "asymmetry": 0.11, "Vzz_axis": "along b"}}}, "structure": {"cell": {"a": 5.713, "b": 15.089, "c": 17.162}, "sites": [["Ba", "8h", 0, 0.3738, 0], ["Ba", "16m", 0, 0.1229, 0.1693], ["Au", "8i", 0, 0, 0.3382], ["Zn", "4a", 0, 0, 0]], "relaxed_in": "r²SCAN+rVV10", "starting_structure": "a calculated one from the Alexandria database"}, "ground_state": {"method": "r²SCAN+rVV10", "program": "dft", "energy_above_hull_meV_per_atom": 0, "magnetic_order": "none"}, "notes_on_the_results": {"notes": ["The parameters are for atoms at rest. Velocities are for the γ ray of 77.3 keV. The splitting has the sign of eQVzz, for the ground level's tabulated quadrupole moment Q of +547 mb (Stone, IAEA, INDC(NDS)-0833, 2021).", "At Au the isomer shift comes out as +7.23 mm/s.", "By Löwdin's projections in the DFT code, Au's d orbitals hold 9.68 electrons, and dxy + dx²−y² − (dxz + dyz)/2 − dz² is 0.00, with z along the axis of Vzz. These counts move charge from anions to cations, so they compare only between sites with like neighbours, and to about 0.03 electron. A positive imbalance makes Vzz more positive, but uneven p orbitals, which aren't counted, often outweigh it.", "The isomer shift is against a source in Pt, from the density at the nucleus by a straight line that is fitted to the measured shifts of 12 sites. It misses those by nearly a fifth of their range, so the shift isn't given as a value."]}, "run_times": {"this_property": ["r²SCAN+rVV10 single point with electric field gradients (9 atoms, 1,215 k-points): 4.5 min on 4 vCPUs (Intel Xeon).", "r²SCAN+rVV10 single point with electric field gradients on a coarser k-mesh as a check (9 atoms, 648 k-points): 3.1 min on 4 vCPUs (Intel Xeon).", "r²SCAN+rVV10 single point (9 atoms, 324 k-points): 17 s on 16 vCPUs (AMD EPYC).", "Together these used 35 vCPU-minutes."]}}